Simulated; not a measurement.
{"material": "PtAl₂ on O-terminated diamond(111)", "family": "contacts to diamond", "design": {"semiconductor": "diamond", "face": "(111)", "contact": "PtAl2", "termination": "O"}, "name": "PtAl₂ on O-terminated diamond(111)", "semiconductor": "diamond", "semiconductor_face": "(111)", "contact": "PtAl2", "contact_structure": "relaxed from COD 9009032", "contact_space_group": "Fm-3m", "spin": "none, so any magnetic order is left out", "terminating_element": "O", "segregated_element": null, "method": "Periodic cells of alternating semiconductor and contact, each with two interfaces and its own orientation of the contact, which takes the strain. The learned potential PET-MAD chose each cell's endings and arrangement. Our DFT code then relaxed all but the semiconductor's middle in r²SCAN (PAW, 480 eV). A barrier joins r²SCAN's Fermi level to the bulk's HSE06 band edges through the electrostatic potential in that middle, with spin–orbit coupling in the valence edge. It and the interface energy are means of the cell's two interfaces. The interface energy is against the bulk semiconductor and the strained contact, whose strain energy is the learned potential's, at the chemical potentials given, which are in the middle of any range that is left free, and against the pure element for any added atoms. That with no reservoir has each cell at the potentials that favour it least, of those that the two crystals allow. A relaxation has settled once its forces are under 0.12 eV/Å and the next step promises under 0.03 eV, or once they are under 0.35 eV/Å and two steps have gained under 0.03 eV.", "check_against_measurements": {"summary": "This method failed its comparison with measurements on such contacts. Against published hole barriers of 38 contacts on bare or terminated diamond, it was 0.62 eV off (root mean square), and 0.31 eV too high on average. The difference between two contacts or terminations was 0.66 eV off, which ties with the 0.67 eV of predicting none. Compounds and interface energies are unchecked. That comparison came before terminated faces were made to keep their order, and a rerun of most of those cases was no better. The calculated gap is 5.30 eV, against a measured 5.47 (as quoted by Baumann and Nemanich, Journal of Applied Physics 83, 2072, 1998). So these values are this method's, and aren't known to be a real contact's.", "properties": {}}, "notes": ["with one cell, the barrier is that of the arrangement found, and another search could give a different one", "the interface energy includes the added atoms' binding, against their own gas or crystal, so it can be negative", "every interface is clean and at 0 K; the search lets the outer 3 to 4 Å of each crystal mix, which for a reactive metal can take up most or all of the contact, as that may be only 11 Å thick", "the search is short and can miss the lowest arrangement, and the barriers have no image lowering or band bending", "the k-mesh is shifted to leave out the zone's centre, so states at a band's very edge aren't sampled; a negative barrier means that the Fermi level lies in the band, and its size is rough", "VASP supplied the band edges' small steps from the k-mesh to the true extrema, and the spin–orbit shift", "each face has one terminating atom for each of its outer atoms, and the search favoured arrangements that keep that layer on it under the contact"], "electron_barrier_eV": 3.29, "hole_barrier_eV": 2.01, "hse06_band_gap_eV": 5.3, "interface_energy_J_per_m2": -6.27, "interface_energy_with_no_reservoir_J_per_m2": -5.64, "values_are": "means over the cells", "cells_without_a_result": 0, "barrier_standard_error_eV": 0.52, "barrier_standard_error_is": "from the 0.52 eV by which such a contact's cells usually scatter", "chemical_potentials_against_the_elements_eV": {"C": 0.0, "Pt": -1.45, "Al": -0.73}, "cells": [{"contact_face": "(100)", "contact_strains_percent": [4.5, 0.5], "area_angstrom2": 54.9, "formula": "C220Al30O20Pt12", "electron_barrier_eV": 3.29, "hole_barrier_eV": 2.01, "interface_energy_J_per_m2": -6.27, "k_mesh": [6, 2, 1], "largest_force_eV_per_angstrom": 0.067, "relaxation_settled": true, "thickest_mixed_layer_angstrom": 0.0, "contact_atoms": 42, "contact_atoms_over_3.6_angstrom_from_the_semiconductors": 30, "structure_from_the_learned_potential": {"lattice_angstrom": [[0.0, 4.361, 0.0], [-12.589, 0.0, 0.0], [0.419, 1.308, 37.784]], "species": ["Al", "Al", "Al", "Al", "Al", "Al", "Pt", "Pt", "Pt", "Al", "Al", "Al", "Al", "Al", "Al", "O", "O", "O", "O", "O", "O", "O", "O", "O", "O", "C", "C", "C", "C", "C", "C", "C", "C", "C", "C", "C", "C", "C", "C", "C", "C", "C", "C", "C", "C", "C", "C", "C", "C", "C", "C", "C", "C", "C", "C", "C", "C", "C", "C", "C", "C", "C", "C", "C", "C", "C", "C", "C", "C", "C", "C", "C", "C", "C", "C", "C", "C", "C", "C", "C", "C", "C", "C", "C", "C", "C", "C", "C", "C", "C", "C", "C", "C", "C", "C", "C", "C", "C", "C", "C", "C", "C", "C", "C", "C", "C", "C", "C", "C", "C", "C", "C", "C", "C", "C", "C", "C", "C", "C", "C", "C", "C", "C", "C", "C", "C", "C", "C", "C", "C", "C", "C", "C", "C", "C", "C", "C", "C", "C", "C", "C", "C", "C", "C", "C", "C", "C", "C", "C", "C", "C", "C", "C", "C", "C", "C", "C", "C", "C", "C", "C", "C", "C", "C", "C", "C", "C", "C", "C", "C", "C", "C", "C", "C", "C", "C", "C", "C", "C", "C", "C", "C", "C", "C", "C", "C", "C", "C", "C", "C", "C", "C", "C", "C", "C", "C", "C", "C", "C", "C", "C", "C", "C", "C", "C", "C", "C", "C", "C", "C", "C", "C", "C", "C", "C", "C", "C", "C", "C", "C", "C", "C", "C", "C", "C", "C", "C", "C", "C", "C", "C", "C", "C", "C", "C", "C", "C", "C", "C", "C", "C", "C", "C", "C", "C", "O", "O", "O", "O", "O", "O", "O", "O", "O", "O", "Al", "Al", "Al", "Al", "Al", "Al", "Pt", "Pt", "Pt", "Al", "Al", "Al", "Al", "Al", "Al", "Pt", "Pt", "Pt", "Al", "Al", "Al", "Al", "Al", "Al", "Pt", "Pt", "Pt"], "cartesian_positions_angstrom": [[-11.761, 3.345, -16.034], [-3.329, 3.336, -16.023], [-7.547, 3.35, -16.036], [-9.635, 1.16, -15.959], [-5.465, 1.158, -15.957], [-1.249, 1.162, -15.911], [-9.656, 3.332, -14.686], [-5.44, 3.329, -14.686], [-1.247, 3.368, -14.653], [-3.559, 3.494, -12.993], [-11.55, 3.492, -13.001], [-5.27, 1.331, -12.997], [-9.836, 1.333, -12.995], [-7.552, 3.11, -12.982], [-1.255, 0.872, -12.936], [-3.822, 2.096, -11.972], [-11.282, 2.098, -11.975], [-4.976, 4.305, -11.938], [-10.129, 4.303, -11.944], [-7.554, 0.095, -11.938], [-6.341, 2.211, -11.93], [-8.763, 2.216, -11.93], [-0.02, 0.032, -11.925], [-2.491, 0.032, -11.926], [-1.264, 2.244, -11.914], [-7.554, 0.015, -10.561], [-3.791, 2.161, -10.537], [-11.318, 2.162, -10.538], [-1.259, 2.19, -10.538], [-5.025, 4.357, -10.523], [-10.079, 4.351, -10.528], [-6.308, 2.184, -10.52], [-8.796, 2.188, -10.521], [-12.587, 0.009, -10.513], [-2.52, 0.006, -10.513], [-8.813, 0.731, -10.019], [-2.525, 2.905, -10.023], [-12.584, 2.906, -10.024], [-6.296, 0.727, -10.019], [-10.066, 2.901, -10.015], [-7.551, 2.919, -10.007], [-5.04, 2.907, -10.024], [-11.324, 0.72, -10.0], [-3.778, 0.723, -10.0], [-1.261, 0.729, -10.005], [-2.524, 2.906, -8.476], [-8.814, 0.729, -8.474], [-6.291, 0.73, -8.477], [-12.582, 2.902, -8.478], [-7.552, 2.909, -8.47], [-10.073, 2.909, -8.474], [-11.329, 0.731, -8.466], [-5.037, 2.913, -8.482], [-3.782, 0.728, -8.465], [-1.261, 0.732, -8.469], [-7.552, 1.454, -7.954], [-1.258, 3.633, -7.969], [-6.294, 3.638, -7.96], [-8.812, 3.633, -7.959], [-5.038, 1.463, -7.956], [-10.072, 1.459, -7.957], [-12.587, 1.45, -7.948], [-3.779, 3.633, -7.958], [-2.524, 1.454, -7.954], [-11.33, 3.636, -7.954], [-5.033, 1.453, -6.417], [-1.261, 3.63, -6.429], [-7.553, 1.463, -6.413], [0.0, 1.458, -6.41], [-10.07, 1.454, -6.42], [-8.81, 3.638, -6.42], [-6.298, 3.638, -6.42], [-3.774, 3.641, -6.42], [-11.332, 3.637, -6.417], [-2.524, 1.46, -6.418], [-1.263, 2.181, -5.908], [-12.595, -0.001, -5.909], [-2.512, 4.367, -5.907], [-3.78, 2.189, -5.903], [-7.554, 4.368, -5.905], [-10.07, 4.36, -5.907], [-5.037, -0.001, -5.904], [-11.327, 2.185, -5.902], [-8.816, 2.185, -5.902], [-6.288, 2.185, -5.903], [-1.259, 2.18, -4.368], [-8.811, 2.183, -4.361], [-3.778, 2.186, -4.363], [-12.59, 0.003, -4.368], [-7.556, 4.364, -4.364], [-2.52, 4.363, -4.366], [-11.333, 2.18, -4.362], [-5.03, 4.365, -4.365], [-10.076, 0.001, -4.367], [-6.294, 2.178, -4.362], [-3.775, 0.732, -3.85], [-5.039, 2.913, -3.85], [-1.261, 0.727, -3.851], [-2.516, 2.91, -3.851], [-11.332, 0.727, -3.848], [-0.002, 2.911, -3.85], [-8.816, 0.726, -3.851], [-10.073, 2.909, -3.85], [-6.294, 0.724, -3.852], [-7.55, 2.91, -3.85], [-3.777, 0.727, -2.313], [-5.036, 2.907, -2.313], [-1.259, 0.727, -2.313], [-2.518, 2.907, -2.313], [-11.33, 0.727, -2.313], [0.0, 2.907, -2.313], [-8.812, 0.727, -2.313], [-10.071, 2.907, -2.313], [-6.294, 0.727, -2.313], [-7.553, 2.907, -2.313], [-2.518, 1.454, -1.799], [-3.777, 3.634, -1.799], [0.0, 1.454, -1.799], [-1.259, 3.634, -1.799], [-10.071, 1.454, -1.799], [-11.33, 3.634, -1.799], [-7.553, 1.454, -1.799], [-8.812, 3.634, -1.799], [-5.036, 1.454, -1.799], [-6.294, 3.634, -1.799], [-2.518, 1.454, -0.257], [-3.777, 3.634, -0.257], [0.0, 1.454, -0.257], [-1.259, 3.634, -0.257], [-10.071, 1.454, -0.257], [-11.33, 3.634, -0.257], [-7.553, 1.454, -0.257], [-8.812, 3.634, -0.257], [-5.036, 1.454, -0.257], [-6.294, 3.634, -0.257], [-1.259, 2.18, 0.257], [-2.518, 4.361, 0.257], [-11.33, 2.18, 0.257], [0.0, 4.361, 0.257], [-8.812, 2.18, 0.257], [-10.071, 4.361, 0.257], [-6.294, 2.18, 0.257], [-7.553, 4.361, 0.257], [-3.777, 2.18, 0.257], [-5.036, 4.361, 0.257], [-1.259, 2.18, 1.799], [-2.518, 4.361, 1.799], [-11.33, 2.18, 1.799], [0.0, 4.361, 1.799], [-8.812, 2.18, 1.799], [-10.071, 4.361, 1.799], [-6.294, 2.18, 1.799], [-7.553, 4.361, 1.799], [-3.777, 2.18, 1.799], [-5.036, 4.361, 1.799], [0.0, 2.907, 2.313], [-1.259, 0.727, 2.313], [-10.071, 2.907, 2.313], [-11.33, 0.727, 2.313], [-7.553, 2.907, 2.313], [-8.812, 0.727, 2.313], [-5.036, 2.907, 2.313], [-6.294, 0.727, 2.313], [-2.518, 2.907, 2.313], [-3.777, 0.727, 2.313], [0.002, 2.903, 3.851], [-1.26, 0.73, 3.851], [-10.066, 2.902, 3.85], [-11.33, 0.72, 3.852], [-7.554, 2.908, 3.85], [-8.809, 0.731, 3.851], [-5.036, 2.906, 3.85], [-6.295, 0.726, 3.851], [-2.518, 2.908, 3.849], [-3.777, 0.726, 3.85], [-5.036, 1.452, 4.36], [-11.326, 3.627, 4.363], [-7.551, 1.456, 4.365], [0.003, 1.45, 4.363], [-6.295, 3.633, 4.362], [-10.072, 1.449, 4.366], [-2.52, 1.454, 4.363], [-8.811, 3.638, 4.361], [-1.257, 3.635, 4.359], [-3.778, 3.633, 4.365], [-8.81, 3.631, 5.899], [-11.333, 3.632, 5.901], [-7.554, 1.46, 5.905], [-10.073, 1.445, 5.906], [-1.258, 3.625, 5.898], [-2.517, 1.453, 5.903], [-5.032, 1.457, 5.899], [-12.588, 1.448, 5.903], [-6.296, 3.637, 5.902], [-3.774, 3.638, 5.906], [-1.257, 2.175, 6.418], [-6.291, 2.182, 6.41], [-8.817, 2.18, 6.415], [-3.774, 2.183, 6.414], [-11.33, 2.18, 6.414], [-5.036, 4.364, 6.414], [-12.592, 4.354, 6.414], [-10.071, -0.011, 6.414], [-2.51, -0.002, 6.411], [-7.555, 4.365, 6.412], [-3.775, 2.182, 7.953], [-6.302, 2.183, 7.949], [-1.259, 2.178, 7.956], [-8.81, 2.177, 7.953], [-5.034, 4.358, 7.955], [-12.591, 4.36, 7.951], [-10.074, -0.003, 7.952], [-2.525, 0.0, 7.948], [-11.333, 2.18, 7.956], [-7.552, 4.365, 7.951], [-1.264, 0.72, 8.463], [-2.516, 2.91, 8.471], [-8.816, 0.721, 8.463], [-5.039, 2.9, 8.467], [-6.293, 0.73, 8.466], [-3.777, 0.73, 8.473], [-10.065, 2.905, 8.468], [-11.332, 0.725, 8.464], [-7.557, 2.914, 8.469], [-0.006, 2.908, 8.474], [-1.26, 0.733, 9.997], [-5.036, 2.896, 10.006], [-8.816, 0.731, 9.998], [-11.331, 0.718, 9.998], [-2.523, 2.909, 10.013], [-6.298, 0.725, 10.01], [-3.778, 0.726, 10.017], [-7.549, 2.911, 10.011], [-10.069, 2.911, 10.015], [-0.011, 2.909, 10.021], [0.002, 1.444, 10.507], [-10.076, 1.447, 10.505], [-3.79, 3.63, 10.518], [-6.282, 3.63, 10.514], [-2.506, 1.461, 10.52], [-7.567, 1.462, 10.512], [-11.333, 3.62, 10.534], [-8.8, 3.651, 10.528], [-1.276, 3.655, 10.534], [-5.039, 1.436, 10.555], [-11.335, 3.569, 11.911], [-10.094, 1.423, 11.92], [-12.568, 1.422, 11.922], [-6.245, 3.602, 11.928], [-3.823, 3.599, 11.93], [-5.034, 1.36, 11.935], [-2.454, 1.506, 11.939], [-7.618, 1.508, 11.931], [-1.306, 3.716, 11.973], [-8.764, 3.716, 11.968], [-11.332, 0.583, 12.934], [-5.034, 2.706, 12.98], [-2.751, 0.12, 12.996], [-1.038, 2.322, 12.997], [-9.03, 2.322, 12.992], [-7.318, 0.125, 12.992], [-11.332, 2.464, 14.653], [-2.928, 2.486, 14.69], [-7.145, 2.479, 14.688], [-11.332, 0.308, 15.906], [-2.945, 0.299, 15.961], [-7.116, 0.293, 15.96], [-5.037, 2.465, 16.035], [-0.82, 2.479, 16.032], [-9.253, 2.483, 16.025], [-9.239, 0.298, 17.44], [-5.028, 0.282, 17.474], [-0.828, 0.293, 17.449], [-9.239, 2.477, 18.862], [-5.018, 2.467, 18.876], [-0.835, 2.471, 18.875], [-11.326, 0.297, 18.905], [-7.143, 0.296, 18.906], [-2.922, 0.288, 18.92], [-7.133, 2.48, 20.314], [-2.922, 2.465, 20.348], [-11.331, 2.475, 20.338]]}, "structure_relaxed_in_r2scan": {"lattice_angstrom": [[0.0, 4.361, 0.0], [-12.589, 0.0, 0.0], [0.415, 1.279, 37.622]], "species": ["Al", "Al", "Al", "Al", "Al", "Al", "Pt", "Pt", "Pt", "Al", "Al", "Al", "Al", "Al", "Al", "O", "O", "O", "O", "O", "O", "O", "O", "O", "O", "C", "C", "C", "C", "C", "C", "C", "C", "C", "C", "C", "C", "C", "C", "C", "C", "C", "C", "C", "C", "C", "C", "C", "C", "C", "C", "C", "C", "C", "C", "C", "C", "C", "C", "C", "C", "C", "C", "C", "C", "C", "C", "C", "C", "C", "C", "C", "C", "C", "C", "C", "C", "C", "C", "C", "C", "C", "C", "C", "C", "C", "C", "C", "C", "C", "C", "C", "C", "C", "C", "C", "C", "C", "C", "C", "C", "C", "C", "C", "C", "C", "C", "C", "C", "C", "C", "C", "C", "C", "C", "C", "C", "C", "C", "C", "C", "C", "C", "C", "C", "C", "C", "C", "C", "C", "C", "C", "C", "C", "C", "C", "C", "C", "C", "C", "C", "C", "C", "C", "C", "C", "C", "C", "C", "C", "C", "C", "C", "C", "C", "C", "C", "C", "C", "C", "C", "C", "C", "C", "C", "C", "C", "C", "C", "C", "C", "C", "C", "C", "C", "C", "C", "C", "C", "C", "C", "C", "C", "C", "C", "C", "C", "C", "C", "C", "C", "C", "C", "C", "C", "C", "C", "C", "C", "C", "C", "C", "C", "C", "C", "C", "C", "C", "C", "C", "C", "C", "C", "C", "C", "C", "C", "C", "C", "C", "C", "C", "C", "C", "C", "C", "C", "C", "C", "C", "C", "C", "C", "C", "C", "C", "C", "C", "C", "C", "C", "C", "C", "C", "C", "O", "O", "O", "O", "O", "O", "O", "O", "O", "O", "Al", "Al", "Al", "Al", "Al", "Al", "Pt", "Pt", "Pt", "Al", "Al", "Al", "Al", "Al", "Al", "Pt", "Pt", "Pt", "Al", "Al", "Al", "Al", "Al", "Al", "Pt", "Pt", "Pt"], "cartesian_positions_angstrom": [[-11.761, 3.372, -15.974], [-3.347, 3.327, -15.964], [-7.55, 3.382, -15.961], [-9.63, 1.17, -15.919], [-5.469, 1.179, -15.904], [-1.255, 1.18, -15.887], [-9.663, 3.34, -14.673], [-5.446, 3.352, -14.666], [-1.254, 3.384, -14.638], [-3.564, 3.504, -13.012], [-11.547, 3.502, -13.015], [-5.268, 1.325, -13.015], [-9.842, 1.335, -13.011], [-7.551, 3.099, -12.997], [-1.261, 0.872, -12.946], [-3.824, 2.109, -11.98], [-11.284, 2.11, -11.978], [-4.977, 4.312, -11.934], [-10.13, 4.313, -11.941], [-7.554, 0.082, -11.936], [-6.334, 2.209, -11.934], [-8.77, 2.211, -11.933], [-0.021, 0.032, -11.929], [-2.496, 0.03, -11.926], [-1.258, 2.244, -11.919], [-7.553, 0.009, -10.562], [-3.786, 2.168, -10.549], [-11.321, 2.169, -10.549], [-1.259, 2.188, -10.548], [-5.023, 4.355, -10.529], [-10.084, 4.356, -10.533], [-6.305, 2.182, -10.527], [-8.801, 2.183, -10.527], [-12.592, 0.006, -10.52], [-2.516, 0.005, -10.518], [-8.814, 0.726, -10.029], [-2.522, 2.905, -10.031], [-12.585, 2.906, -10.031], [-6.293, 0.726, -10.028], [-10.069, 2.906, -10.025], [-7.553, 2.91, -10.017], [-5.037, 2.904, -10.023], [-11.332, 0.729, -10.015], [-3.775, 0.728, -10.013], [-1.259, 0.73, -10.011], [-2.522, 2.905, -8.483], [-8.814, 0.726, -8.484], [-6.292, 0.726, -8.483], [-12.584, 2.908, -8.483], [-7.553, 2.91, -8.479], [-10.071, 2.905, -8.48], [-11.331, 0.728, -8.476], [-5.035, 2.905, -8.478], [-3.776, 0.728, -8.474], [-1.258, 0.728, -8.475], [-7.553, 1.453, -7.97], [-1.26, 3.633, -7.969], [-6.294, 3.634, -7.966], [-8.813, 3.635, -7.966], [-5.035, 1.453, -7.963], [-10.071, 1.453, -7.965], [-12.588, 1.456, -7.964], [-3.777, 3.633, -7.964], [-2.518, 1.454, -7.963], [-11.329, 3.634, -7.966], [-5.036, 1.453, -6.422], [-1.258, 3.632, -6.425], [-7.554, 1.452, -6.427], [0.0, 1.455, -6.424], [-10.07, 1.453, -6.424], [-8.812, 3.633, -6.424], [-6.294, 3.633, -6.424], [-3.777, 3.633, -6.423], [-11.329, 3.634, -6.424], [-2.517, 1.453, -6.423], [-1.258, 2.18, -5.909], [-12.588, 0.0, -5.911], [-2.517, 4.36, -5.911], [-3.776, 2.18, -5.91], [-7.553, 4.36, -5.911], [-10.07, 4.36, -5.91], [-5.036, -0.001, -5.909], [-11.329, 2.181, -5.91], [-8.811, 2.179, -5.911], [-6.295, 2.178, -5.911], [-1.258, 2.181, -4.368], [-8.812, 2.18, -4.369], [-3.777, 2.18, -4.368], [-12.588, -0.0, -4.369], [-7.553, 4.36, -4.369], [-2.517, 4.36, -4.368], [-11.329, 2.18, -4.369], [-5.036, 4.36, -4.367], [-10.07, -0.001, -4.368], [-6.295, 2.18, -4.369], [-3.776, 0.726, -3.854], [-5.036, 2.906, -3.854], [-1.258, 0.727, -3.855], [-2.518, 2.906, -3.854], [-11.329, 0.727, -3.854], [0.001, 2.907, -3.854], [-8.812, 0.727, -3.855], [-10.071, 2.906, -3.854], [-6.294, 0.726, -3.855], [-7.553, 2.907, -3.854], [-3.777, 0.727, -2.313], [-5.036, 2.907, -2.313], [-1.259, 0.727, -2.313], [-2.518, 2.907, -2.313], [-11.33, 0.727, -2.313], [0.0, 2.907, -2.313], [-8.812, 0.727, -2.313], [-10.071, 2.907, -2.313], [-6.294, 0.727, -2.313], [-7.553, 2.907, -2.313], [-2.518, 1.454, -1.799], [-3.777, 3.634, -1.799], [0.0, 1.454, -1.799], [-1.259, 3.634, -1.799], [-10.071, 1.454, -1.799], [-11.33, 3.634, -1.799], [-7.553, 1.454, -1.799], [-8.812, 3.634, -1.799], [-5.036, 1.454, -1.799], [-6.294, 3.634, -1.799], [-2.518, 1.454, -0.257], [-3.777, 3.634, -0.257], [0.0, 1.454, -0.257], [-1.259, 3.634, -0.257], [-10.071, 1.454, -0.257], [-11.33, 3.634, -0.257], [-7.553, 1.454, -0.257], [-8.812, 3.634, -0.257], [-5.036, 1.454, -0.257], [-6.294, 3.634, -0.257], [-1.259, 2.18, 0.257], [-2.518, 4.361, 0.257], [-11.33, 2.18, 0.257], [0.0, 4.361, 0.257], [-8.812, 2.18, 0.257], [-10.071, 4.361, 0.257], [-6.294, 2.18, 0.257], [-7.553, 4.361, 0.257], [-3.777, 2.18, 0.257], [-5.036, 4.361, 0.257], [-1.259, 2.18, 1.799], [-2.518, 4.361, 1.799], [-11.33, 2.18, 1.799], [0.0, 4.361, 1.799], [-8.812, 2.18, 1.799], [-10.071, 4.361, 1.799], [-6.294, 2.18, 1.799], [-7.553, 4.361, 1.799], [-3.777, 2.18, 1.799], [-5.036, 4.361, 1.799], [0.0, 2.907, 2.313], [-1.259, 0.727, 2.313], [-10.071, 2.907, 2.313], [-11.33, 0.727, 2.313], [-7.553, 2.907, 2.313], [-8.812, 0.727, 2.313], [-5.036, 2.907, 2.313], [-6.294, 0.727, 2.313], [-2.518, 2.907, 2.313], [-3.777, 0.727, 2.313], [-0.0, 2.908, 3.854], [-1.259, 0.727, 3.854], [-10.072, 2.908, 3.854], [-11.33, 0.727, 3.855], [-7.553, 2.908, 3.854], [-8.812, 0.727, 3.854], [-5.036, 2.907, 3.854], [-6.294, 0.727, 3.854], [-2.519, 2.908, 3.854], [-3.777, 0.727, 3.854], [-5.036, 1.454, 4.37], [-11.33, 3.634, 4.369], [-7.553, 1.454, 4.368], [-0.001, 1.454, 4.369], [-6.294, 3.634, 4.369], [-10.071, 1.454, 4.368], [-2.518, 1.454, 4.368], [-8.813, 3.634, 4.368], [-1.26, 3.634, 4.368], [-3.778, 3.635, 4.37], [-8.812, 3.634, 5.909], [-11.33, 3.635, 5.91], [-7.554, 1.454, 5.91], [-10.072, 1.455, 5.911], [-1.259, 3.634, 5.91], [-2.519, 1.454, 5.91], [-5.036, 1.452, 5.912], [-12.589, 1.455, 5.911], [-6.295, 3.633, 5.911], [-3.776, 3.634, 5.912], [-1.26, 2.181, 6.424], [-6.295, 2.179, 6.425], [-8.812, 2.181, 6.424], [-3.777, 2.18, 6.425], [-11.33, 2.183, 6.426], [-5.036, 4.36, 6.426], [-12.589, 4.361, 6.424], [-10.071, 0.0, 6.423], [-2.518, 0.0, 6.424], [-7.553, 4.361, 6.424], [-3.776, 2.18, 7.967], [-6.295, 2.18, 7.967], [-1.26, 2.18, 7.965], [-8.811, 2.18, 7.965], [-5.035, 4.36, 7.969], [-12.588, 4.36, 7.964], [-10.071, -0.001, 7.963], [-2.517, 0.0, 7.965], [-11.33, 2.183, 7.97], [-7.553, 4.361, 7.964], [-1.258, 0.725, 8.476], [-2.517, 2.909, 8.48], [-8.813, 0.725, 8.476], [-5.036, 2.903, 8.48], [-6.296, 0.726, 8.484], [-3.774, 0.727, 8.484], [-10.066, 2.909, 8.484], [-11.329, 0.727, 8.476], [-7.554, 2.91, 8.48], [-0.005, 2.909, 8.484], [-1.256, 0.726, 10.015], [-5.035, 2.904, 10.017], [-8.814, 0.726, 10.014], [-11.329, 0.724, 10.012], [-2.519, 2.909, 10.025], [-6.297, 0.728, 10.029], [-3.775, 0.728, 10.03], [-7.551, 2.91, 10.025], [-10.066, 2.91, 10.032], [-0.004, 2.909, 10.032], [0.003, 1.448, 10.52], [-10.073, 1.449, 10.52], [-3.788, 3.632, 10.527], [-6.283, 3.632, 10.528], [-2.505, 1.459, 10.534], [-7.566, 1.46, 10.531], [-11.33, 3.626, 10.549], [-8.802, 3.647, 10.551], [-1.268, 3.646, 10.549], [-5.036, 1.444, 10.563], [-11.33, 3.571, 11.92], [-10.092, 1.424, 11.928], [-12.566, 1.422, 11.93], [-6.254, 3.606, 11.935], [-3.818, 3.604, 11.933], [-5.036, 1.37, 11.937], [-2.46, 1.502, 11.942], [-7.611, 1.504, 11.937], [-1.305, 3.704, 11.979], [-8.766, 3.706, 11.982], [-11.326, 0.582, 12.947], [-5.038, 2.715, 12.997], [-2.746, 0.119, 13.011], [-1.041, 2.313, 13.015], [-9.025, 2.311, 13.014], [-7.32, 0.13, 13.016], [-11.332, 2.432, 14.639], [-2.924, 2.477, 14.674], [-7.141, 2.465, 14.667], [-11.331, 0.276, 15.888], [-2.956, 0.287, 15.919], [-7.117, 0.277, 15.905], [-5.037, 2.438, 15.962], [-0.826, 2.448, 15.974], [-9.24, 2.492, 15.966], [-9.232, 0.32, 17.369], [-5.04, 0.253, 17.396], [-0.836, 0.267, 17.376], [-9.239, 2.501, 18.808], [-5.024, 2.438, 18.807], [-0.846, 2.439, 18.828], [-11.325, 0.3, 18.795], [-7.147, 0.302, 18.816], [-2.932, 0.238, 18.816], [-7.13, 2.486, 20.227], [-2.939, 2.418, 20.254], [-11.335, 2.472, 20.246]]}}], "notes_on_the_results": {"notes": ["the search could add or remove atoms at the chemical potentials given, as if from a reservoir, and the interface energy includes what that gained; had the two crystals been their only source, with pure elements left over, the same cells would give −5.64 J/m², or less if those elements reacted in turn"]}, "run_times": ["structure search with the learned potential PET-MAD, 2 runs (154 to 282 atoms): 1,173 to 2,139 s each on 16 vCPUs (AMD EPYC).", "r²SCAN relaxation in our DFT code (282 atoms): 1,667 s on 16 vCPUs (Intel Xeon).", "r²SCAN single point in our DFT code (282 atoms): 823 s on 16 vCPUs (Intel Xeon)."]}